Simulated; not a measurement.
{"formula": "Lu2Cu2In", "space_group": "P4/mbm", "property": "relaxed structure and formation energy", "method": {"name": "r²SCAN", "program": "dft", "known_error": "On alloys and other crystals with few anions or none in our tests, it missed measured formation enthalpies by 0.05 eV per atom and volumes by 1.5% on average. Its competing phases and elements may have used one too. Put on one zero, their energies agreed within 0.13 meV per atom in nine of ten, but about one magnetic run in fifty ended in another state."}, "notes": ["A learned potential took the relaxation's first steps, and DFT finished it. No distortion of lower symmetry was looked for, except any that an order of spins or orbitals brings, so the crystal may be unstable against one.", "The hull is built from a list of measured and predicted phases of these elements, in the same method. Most of those were relaxed by a learned potential and then loosely by DFT, which in a few left the potential's cell as it was.", "In our tests the cohesive energies of 22 transition metals missed by 0.4 eV per atom on average, and a compound carries its elements' errors in proportion.", "The states at the Fermi level are averaged over about 0.1 eV.", "The formation energy is relative to hcp Lu (ferromagnetic in r²SCAN, unlike the real metal; the moments lower it by about 25 meV per atom), fcc Cu and tetragonal In.", "Our list of phases has no other structure of this formula, so none was compared."], "values": {"formation_energy_eV_per_atom": -0.427, "energy_above_hull_meV_per_atom": 0, "cohesive_energy_eV_per_atom": 4.2, "band_gap_eV": 0.0, "states_at_fermi_level_per_eV_per_atom": 0.67, "unenhanced_sommerfeld_coefficient_mJ_per_K2_per_mol_of_atoms": 1.59, "density_g_per_cm3": 9.99, "volume_Å3_per_atom": 19.68, "magnetic_order": "none", "dimensions_of_bonding": 3, "is_polar": false, "nearest_neighbours_Å": {"Cu–Cu": 2.53, "Lu–Cu": 2.83, "Cu–In": 2.92}, "neighbours": {"Lu": "6 Cu (2 at 2.83 and 4 at 2.84 Å), 4 In at 3.28 Å and 3 Lu (1 at 3.54 and 2 at 3.64 Å)", "Cu": "1 Cu at 2.53 Å, 6 Lu (2 at 2.83 and 4 at 2.84 Å) and 2 In at 2.92 Å", "In": "4 Cu at 2.92 Å, 8 Lu at 3.28 Å and 2 In at 3.64 Å"}, "lowest_mixture_of_other_formulas": [{"formula": "LuCuIn", "space_group": "P-62m", "share_of_atoms": 0.6, "formation_energy_eV_per_atom": -0.459, "structure_is_by_analogy": true}, {"formula": "LuCu", "space_group": "Pm-3m", "share_of_atoms": 0.4, "formation_energy_eV_per_atom": -0.278, "structure_is_by_analogy": true}], "energy_above_that_mixture_meV_per_atom": -40}, "structure": {"cell": {"a": 7.349, "c": 3.644}, "sites": [["Lu", "4g", 0.1704, 0.6704, 0], ["Cu", "4h", 0.3783, 0.8783, 0.5], ["In", "2b", 0, 0, 0.5]], "relaxed_in": "r²SCAN", "before_relaxation": {"source": "a calculated one from the Materials Project", "space_group": "P4/mbm", "cell": {"a": 7.308, "c": 3.673}, "sites": [["Lu", "4g", 0.1698, 0.6698, 0], ["Cu", "4h", 0.3775, 0.8775, 0.5], ["In", "2b", 0, 0, 0.5]]}}, "notes_on_the_results": {"notes": ["The relaxed crystal is itself among the listed phases, one from the Materials Project, and the Materials Project or the COD lists a sample in its space group.", "No lower state came from starting with parallel or opposed spins. The first, coarse run had moments, which died in the relaxation."]}, "run_times": {"relaxation_and_ground_state": ["r²SCAN single point, 11 runs: from 6 s (10 atoms, 160 k-points, light settings) to 67 s (20 atoms, 96 k-points, spin-polarised, light settings) on 4 vCPUs, summing to 4.4 min.", "r²SCAN single point (10 atoms, 160 k-points, spin-polarised, light settings): 7 s on 16 vCPUs (AMD EPYC).", "r²SCAN relaxation, 3 runs (10 atoms, 5 steps): from 25 s (448 k-points) to 63 s (180 k-points, spin-polarised) on 4 vCPUs, summing to 2.0 min.", "r²SCAN single point with band energies (10 atoms, 216 k-points, bands at 138 k-points): 28 s on 4 vCPUs (Intel Xeon 6975P-C).", "Together these used 29 vCPU-minutes."]}}